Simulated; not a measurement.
{"formula": "YHfNi2", "space_group": "P4/mmm", "property": "relaxed structure and formation energy", "method": {"name": "r²SCAN", "program": "dft", "known_error": "On alloys and other crystals with few anions or none in our tests, it missed measured formation enthalpies by 0.05 eV per atom and volumes by 1.5% on average. Its competing phases and elements may have used any of our builds. Put on one zero, their energies agreed within 0.13 meV per atom in nine of ten, but about one magnetic run in fifty ended in another state."}, "notes": ["A learned potential took the relaxation's first steps, and DFT finished it. No distortion of lower symmetry was looked for, except any that an order of spins or orbitals brings, so the crystal may be unstable against one.", "The values with spin–orbit coupling rest on a further run, with no atom moved. All the others leave it out.", "The hull is built from a list of measured and predicted phases of these elements, in the same method. Most of those were relaxed by a learned potential and then loosely by DFT, which in a few left the potential's cell as it was.", "In our tests the cohesive energies of 22 transition metals missed by 0.4 eV per atom on average, and a compound carries its elements' errors in proportion.", "The states at the Fermi level are averaged over about 0.1 eV.", "The formation energy is relative to hcp Y (ferromagnetic in r²SCAN, unlike the real metal; the moments lower that metal by about 40 meV per Y atom), hcp Hf and ferromagnetic fcc Ni.", "Our list of phases has no other structure of this formula, so none was compared."], "structure": {"cell": {"a": 3.224, "c": 6.737}, "sites": [["Y", "1a", 0, 0, 0], ["Hf", "1b", 0, 0, 0.5], ["Ni", "2h", 0.5, 0.5, 0.2952]], "relaxed_in": "r²SCAN", "before_relaxation": {"source": "a calculated one from the Alexandria database", "space_group": "P4/mmm", "cell": {"a": 3.266, "c": 6.697}, "sites": [["Y", "1a", 0, 0, 0], ["Hf", "1b", 0, 0, 0.5], ["Ni", "2h", 0.5, 0.5, 0.2933]]}}, "values": {"formation_energy_eV_per_atom": -0.383, "energy_above_hull_meV_per_atom": 54, "cohesive_energy_eV_per_atom": 5.33, "band_gap_eV": 0.0, "states_at_fermi_level_per_eV_per_atom": 0.85, "unenhanced_sommerfeld_coefficient_mJ_per_K2_per_mol_of_atoms": 2.0, "density_g_per_cm3": 9.13, "volume_Å3_per_atom": 17.5, "magnetic_order": "none", "formation_energy_with_spin_orbit_eV_per_atom": -0.389, "band_gap_with_spin_orbit_eV": 0.0, "states_at_fermi_level_with_spin_orbit_per_eV_per_atom": 0.86, "dimensions_of_bonding": 3, "is_polar": false, "nearest_neighbours_Å": {"Hf–Ni": 2.66, "Y–Ni": 3.02}, "neighbours": {"Y": "8 Ni at 3.02 Å, 4 Y at 3.22 Å and 2 Hf at 3.37 Å", "Hf": "8 Ni at 2.66 Å, 4 Hf at 3.22 Å and 2 Y at 3.37 Å", "Ni": "4 Hf at 2.66 Å, 5 Ni (1 at 2.76 and 4 at 3.22 Å) and 4 Y at 3.02 Å"}, "lowest_mixture_of_other_formulas": [{"formula": "HfNi", "space_group": "Cmcm", "share_of_atoms": 0.5, "formation_energy_eV_per_atom": -0.5, "structure_is_from": "the Materials Project"}, {"formula": "YNi", "space_group": "Pnma", "share_of_atoms": 0.5, "formation_energy_eV_per_atom": -0.374, "structure_is_from": "the Materials Project"}], "energy_above_that_mixture_meV_per_atom": 54}, "notes_on_the_results": {"notes": ["No lower state came from starting with parallel or opposed spins."]}, "run_times": {"relaxation_and_ground_state": ["The learned potential PET-OMat, first guess at the structure, which DFT may not use (4 atoms): 11 s on 4 vCPUs (AMD EPYC).", "r²SCAN single point, 17 runs: from 6 s (4 atoms, 432 k-points, light settings) to 21 s (8 atoms, 256 k-points, spin-polarised, light settings) on 4 vCPUs (AMD EPYC), summing to 3.2 min.", "r²SCAN relaxation (4 atoms, 512 k-points, 5 steps): 11 s on 4 vCPUs (AMD EPYC).", "r²SCAN relaxation (4 atoms, 3,072 k-points, 6 steps): 22 s on 16 vCPUs (AMD EPYC).", "r²SCAN single point with band energies (4 atoms, 576 k-points, bands at 277 k-points): 14 s on 4 vCPUs (AMD EPYC).", "r²SCAN single point with density of states (4 atoms, 2,000 k-points): 21 s on 4 vCPUs (AMD EPYC).", "r²SCAN+SOC single point with density of states (4 atoms, 2,000 k-points): 20 s on 16 vCPUs (AMD EPYC).", "Together these used 28 vCPU-minutes."]}}